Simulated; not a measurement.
{"formula": "Ag2CrO4", "space_group": "Fddd", "property": "elastic stiffness", "method": {"name": "r²SCAN, from the stresses under strains of about 1% with the atoms relaxed, at 0 K", "program": "dft", "known_error": "In our tests of r²SCAN on semiconductors and insulators without moments, the bulk modulus was typically 6% from the measured one (167 crystals), and the shear modulus 4%, mostly too high (57)."}, "notes": ["The constants are the independent ones, in Voigt's notation, with x along a and y in the plane of a and b.", "The first three moduli are a polycrystal's, as Hill's means of Reuss's and Voigt's bounds, and they give the sound speeds and the Debye temperature. The hydrostatic bulk modulus is a single crystal's, in the limit of zero pressure. The minimum conductivity is Cahill's estimate of what vibrations alone would carry in the same solid fully disordered, at high temperature, and isn't the crystal's.", "An elastically stable crystal can still have unstable vibrations."], "caution": "Some of these results are doubtful; see the notes after them.", "values": {"bulk_modulus_GPa": 64.5, "shear_modulus_GPa": 11.7, "young_modulus_GPa": 33.0, "poisson_ratio": 0.41, "elastically_stable": true, "elastic_constants_GPa": {"C11": 89.7, "C12": 40.1, "C13": 98.0, "C22": 61.2, "C23": 34.8, "C33": 171, "C44": 3.0, "C55": 20.5, "C66": 6.6}, "density_g_per_cm3": 5.71, "hydrostatic_bulk_modulus_GPa": 54.8, "bulk_modulus_bounds_GPa": [54.8, 74.2], "shear_modulus_bounds_GPa": [7.4, 15.9], "universal_anisotropy_index": 6.1, "bulk_over_shear_modulus": 5.53, "young_moduli_along_x_y_z_GPa": [26.0, 42.0, 61.8], "linear_compressibilities_along_x_y_z_per_TPa": [5.0, 12.9, 0.37], "longitudinal_sound_speed_km_per_s": 3.74, "transverse_sound_speed_km_per_s": 1.43, "mean_sound_speed_km_per_s": 1.62, "debye_temperature_K": 201, "minimum_lattice_thermal_conductivity_W_per_m_K": 0.64}, "measured": ["Measured on Ag2CrO4 (Pnma): bulk modulus 52 GPa (powder, 295 K, X-ray diffraction in a diamond-anvil cell to 3.5 GPa).", "Measured on Ag2CrO4 (Pnma): density 5.625 g/cm³ (298 K).", "Measured on Ag2CrO4 (orthorhombic, Pnma): density 5.625 g/cm³."], "structure": {"origin_choice": 2, "cell": {"a": 6.415, "b": 9.897, "c": 12.155}, "sites": [["Ag", "16f", 0.125, 0.471, 0.125], ["Cr", "8a", 0.125, 0.125, 0.125], ["O", "32h", 0.0244, 0.2761, 0.4517]], "relaxed_in": "r²SCAN", "starting_structure": "a calculated one from the Open Quantum Materials Database"}, "ground_state": {"method": "r²SCAN", "program": "dft", "energy_above_hull_meV_per_atom": 8, "magnetic_order": "none"}, "notes_on_the_results": {"notes": ["The crystal is so anisotropic that its polycrystal's moduli are only a rough guide.", "The remaining notes are on the crystal's structure and ground state.", "The crystal lies 8 meV per atom above another structure of this formula, one built by analogy with a form of Ag₂MoO₄, in space group Fd-3m.", "Another structure of this formula, a measured one (COD 1509782) in space group Pnma, lies 6 meV per atom below the crystal.", "At its size, the gap in r²SCAN is typically 20 to 40% too narrow, by our tests, and can be under half the real one."]}, "run_times": {"this_property": ["r²SCAN relaxation in a fixed cell for the elastic constants, 7 runs (14 atoms, 7×7×7 k-mesh): from 10 s (1 step) to 39 s (5 steps) on 16 vCPUs, summing to 3.4 min.", "r²SCAN single point for the elastic constants (14 atoms, 7×7×7 k-mesh): 15 s on 4 vCPUs (Intel Xeon).", "Together these used 55 vCPU-minutes."]}}